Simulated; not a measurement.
{"formula": "Sr2PtAgSn2", "space_group": "Pmc2_1", "property": "Bader charges", "method": {"name": "r²SCAN, with Bader's analysis of the density", "program": "our DFT code", "known_error": "In our tests on over 100 crystals, our DFT code's and VASP's mean charges of an element differed by 0.01 e in the median, and by about 0.3 e at most, in perchlorates, where our DFT code's match a calculation with all the electrons."}, "notes": ["A Bader charge is not an oxidation state: in a salt it's usually smaller, and in an alloy it also counts how the atoms share the space.", "Our own script averages the atoms' charges, and gives any maximum of the density on a bond between two like atoms of a non-metal or metalloid to those atoms.", "Electrons between the atoms, as in an electride, count as an atom's unless the density has a maximum there.", "The values leave out spin–orbit coupling."], "values": {"mean_charges_e": {"Sr": 1.37, "Pt": -1.45, "Ag": -0.77, "Sn": -0.26}, "mean_basin_volumes_Å3": {"Sr": 19.4, "Pt": 30.8, "Ag": 27.1, "Sn": 28.7}}, "structure": {"cell": {"a": 4.818, "b": 8.181, "c": 7.829}, "sites": [["Sr", "2a", 0, 0.0536, 0], ["Sr", "2b", 0.5, 0.4449, 0.0237], ["Pt", "2a", 0, 0.3387, 0.7065], ["Ag", "2b", 0.5, 0.1589, 0.316], ["Sn", "2a", 0, 0.3457, 0.3341], ["Sn", "2b", 0.5, 0.1758, 0.6948]], "relaxed_in": "r²SCAN", "starting_structure": "a calculated one, made by putting other elements into a structure from the Materials Project or the Crystallography Open Database and relaxing it with the learned potential PET-OMat"}, "ground_state": {"method": "r²SCAN", "program": "our DFT code", "energy_above_hull_meV_per_atom": 38, "magnetic_order": "none"}, "run_times": {"this_property": ["Our DFT code, r²SCAN single point with Bader charges (12 atoms, 300 k-points): 33 s on 16 vCPUs (AMD EPYC)."]}}